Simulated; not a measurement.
{"formula": "K2VO(P2O7)", "space_group": "P4bm", "property": "magnetic ground state among collinear orders", "method": {"name": "r²SCAN+U (U = 1 eV on V)", "program": "dft", "known_error": "On oxides and halides with a U in our tests, it told rightly whether a magnet has a net moment or is an antiferromagnet in 158 of 184, missed measured ordered moments by 0.3 μB on average, and gave an order to 10 of 11 that really have none. Its competing phases and elements may have used one too. Put on one zero, their energies agreed within 0.13 meV per atom in nine of ten, but about one magnetic run in fifty ended in another state."}, "notes": ["The moments are spins alone, and a site's is that within a sphere whose radius is about 0.4 of its atom's shortest bond.", "A label such as O1 counts that element's sites, in the structure's order.", "A U can give moments to a compound with one d electron that really has none, as it does the metal SrVO₃, and VO₂, whose ions really pair."], "caution": "Some of these results are doubtful; see the notes after them.", "structure": {"cell": {"a": 8.323, "c": 5.365}, "sites": [["K", "4c", 0.1716, 0.6716, 0], ["V", "2a", 0, 0, 0.473], ["P", "4c", 0.3717, 0.8717, 0.4839], ["O", "2a", 0, 0, 0.7693], ["O", "2b", 0.5, 0, 0.3721], ["O", "4c", 0.3738, 0.8738, 0.7611], ["O", "8d", 0.0757, 0.2138, 0.3619]], "relaxed_in": "r²SCAN+U (U = 1 eV on V)", "starting_structure": "a measured one from the Crystallography Open Database"}, "values": {"magnetic_order": "antiferromagnetic", "kind_of_order_is_decided_in_this_method": true, "net_moment_μB_per_formula_unit": 0.0, "site_moments_μB": {"V": [0.71, -0.71], "O1": [0.12, -0.12]}, "list_of_orders": [{"order": "the ground state's order (spins opposed in none of the V–V pairs at 5.36 Å and all at 5.89 Å)", "energy_meV_per_magnetic_atom": -0.6}, {"order": "spins opposed in all of the V–V pairs at 5.36 Å and all at 5.89 Å", "energy_meV_per_magnetic_atom": -0.6}, {"order": "spins opposed in none of the V–V pairs at 5.36 Å and half at 5.89 Å", "energy_meV_per_magnetic_atom": -0.4}, {"order": "spins opposed in all of the V–V pairs at 5.36 Å and half at 5.89 Å", "energy_meV_per_magnetic_atom": -0.4}, {"order": "parallel spins", "energy_meV_per_magnetic_atom": 0}]}, "ground_state": {"method": "r²SCAN+U", "program": "dft", "energy_above_hull_meV_per_atom": 2}, "notes_on_the_results": {"notes": ["By their coarse meshes of k-points, the list's energies can be several meV off.", "The lowest orders that were compared lie within 1 meV per magnetic atom of each other, so in this method the crystal would order only below about 10 K, if at all, unless other pairs of spins couple more strongly.", "Spins are parallel out to 5.36 Å, and opposed in all of the V–V pairs at 5.89 Å and in all at 7.96 Å. The spins form alternating (100) layers, 4.2 Å apart.", "This is the lowest state found from seven collinear starts. The list's distances and energies, per V, are from rougher runs with fewer k-points, on the structure relaxed from parallel spins. With the full k-points, and relaxed only where that promised a gain, this state lies 0.6 meV per V below parallel spins. Relaxing this order promised next to no gain, so its structure is the one to which the parallel start relaxed. The list leaves out further states, from 0.0 up.", "The electrons with a U may settle in several states, and this is the lowest that a search found in this cell."]}}